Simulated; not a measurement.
{"step": "Ir(acac)(CO)2* + O* → Ir(CH3C(O)CC(CH3)O)(CO)2* + OH*", "covered_by": "O*, 12 in the cell, or 7.4 a nm²", "abbreviations": {"acac": "acetylacetonate, C5H7O2"}, "face": "Ir(111)", "about": "Part of a network of reactions for the thermal atomic layer deposition of Ir on itself. The slab was cut from the crystal at rev-vdW-DF2's lattice (a = 3.859 Å), and is 11.1 Å thick, with its lowest 67% of atoms held. In rev-vdW-DF2's tests of this slab with Cl, CO and an adatom, a finer k-mesh than the energies' moved an energy of adsorption by up to 0.02 eV (1.0%), a wider cell (where the site was the same) by 0.05 eV (2.3%), and more held layers by 0.06 eV (2.9%), where the percentages are of those energies' mean size.", "method": "Plane-wave PAW DFT in our DFT code. rev-vdW-DF2 made the structures and vibrations, from starts that learned potentials proposed, and r²SCAN+rVV10, optB88-vdW and RPBE are single points on those structures. optB88-vdW is close kin to rev-vdW-DF2, so their agreement shows little. RPBE has no dispersion, so it binds large fragments too weakly, to the slab and to each other. A star marks what is adsorbed. Energies are electronic, with no zero-point energy unless they say so. PET-MAD ran with D3 dispersion. The slab is Ir150, with its lowest 100 atoms held, in a cell of 1.61 nm² by 30 Å, with a dipole correction. Its k-mesh is 2×2 shifted for structures and 3×3 shifted for energies, which are extrapolated from a Gaussian smearing of 0.2 eV. Each energy had a search for lower electronic states. rev-vdW-DF2's also tested for a magnet, and the other methods have spin only where it found one. In a bond or a structure the slab's atoms are marked (s) and the layer's (l), and z is from the slab's highest atom under the layer alone. Atoms count as bonded within 1.22 times the sum of their covalent radii plus 0.1 Å, and hollows of different stacking aren't told apart. Wavenumbers are with the slab held still, so by the reduced mass the stretch of a bond to one of its atoms is too low, by up to about half where that atom is much the lighter. The layer is held still too, so the stretch of a heavy atom's bond to one of its light atoms can be several times too low. The layer's copies are spectators, and whatever the equation names is added to them. Every structure has that same count, which stay whole on the slab but are arranged anew, and its energy is taken against the layer alone, as its own search arranged it, which needn't be the lowest way. What is added can squeeze the spectators into the rest of a small cell, which can cost more than on a wide face at this coverage. Only a metal atom that is added, bare or in a complex, may bond to spectators, and not if one of its ligands is their like. Any other bond to one counts as another species, and so as another step. Whether such a layer would form, or last at a process's temperature, isn't tested here. Each reactant and product is at its lowest found, in a cell of its own with the whole layer. But Ir(acac)(CO)2* was sought by landing the free molecule, so a lower form may lie behind a barrier. A path may pass through such a form, and the values still count from the given one.", "the_layer_alone_in_rev-vdW-DF2": {"copies_by_their_bonds": {"O to 3 Ir": 12}}, "search": "The learned potential PET-MAD began 18 scans and 40 guesses with the bonds half made, tried tops in 64 further arrangements of the spectators, and refined the lowest. Another search began from a low pose of Ir(acac)(CO)2* that DFT had relaxed. DFT tried only the lowest few paths, and a lower one may exist. Moves between sites, of the spectators too, are taken to be faster than the step.", "known_errors": ["Against 15 barriers of small molecules on Ru, Rh, Ir and NiAl, derived from measurements (three are those of functionals that match molecular beams, one of them RPBE), the mean absolute error was 0.41 eV (46% of the mean size) in rev-vdW-DF2, 0.50 (55%) in r²SCAN+rVV10, 0.35 (39%) in optB88-vdW and 0.16 (18%) in RPBE. On average rev-vdW-DF2 put the 7 from the gas 0.56 eV (77%) too low, the 5 splittings on the surface 0.29 eV (31%) too low and the 3 recombinations 0.28 eV (22%) too high. In rev-vdW-DF2, 29 differences between them of over 0.2 eV (0.87 on average) were 58% off, and 86% had the right sign. So rev-vdW-DF2 missed our pass mark (0.2 eV and 25%, with differences under 50% off and 85% right in sign). RPBE met it. Trends between faces are barely tested. No measured case had a halogen, a precursor or a large ligand, or was on Mo or a silicide.", "In all 26 whole reactions that were checked against tabulated enthalpies (of metal halides, carbonyls and RuO₄), all four methods put the way from the gaseous precursor to the film too far uphill, by a mean 1.6 to 1.9 eV a molecule (47% to 57% of the mean size). Their spread doesn't show this error, and how it's shared among the steps is unknown.", "That check is of clean faces. Among spectators only two values were checked, water's binding among O on Ru and CO's barrier to burning among O on Rh (with 0.44 of a layer, against the measured 0.5), and the mean absolute error was 0.18 eV (20% of the mean size) in rev-vdW-DF2, 0.33 (37%) in r²SCAN+rVV10, 0.18 (21%) in optB88-vdW and 0.27 (30%) in RPBE. These are too few for a pass.", "A lower arrangement may exist. A fragment that is no step's reactant has seldom had such a start.", "Of 161 random states and tops on covered faces, a search twice as long from another seed found one lower by over 0.1 eV for 29 (18%), by 1.12 eV at most, and only a higher one for 25. It found one for 1 of the 2 that had none.", "In 14 random cases with no spin in the narrower cells, VASP's r²SCAN+rVV10 gave the saddles' heights over their two ends within 0.008 eV of this program's on average (1.0% of their mean size), and 0.04 eV at worst."], "outcome": "The top is a saddle that was converged on DFT's forces, with a negative curvature along its mode. DFT relaxations from its two sides gave the structures before and after it. Those could stop at 0.05 eV/Å, so either may be a shelf and no true minimum.", "top_above_the_reactants_eV": {"covered": {"rev-vdW-DF2": 2.07, "r²SCAN+rVV10": 2.02, "optB88-vdW": 2.18, "RPBE": 2.82, "range": "0.80 eV, 35% of their mean size (0.16 eV without RPBE)"}, "clean": {"rev-vdW-DF2": 1.55, "r²SCAN+rVV10": 1.58, "optB88-vdW": 1.64, "RPBE": 2.12}}, "rise_of_the_top_from_the_clean_face_eV": {"rev-vdW-DF2": 2.36, "r²SCAN+rVV10": 2.26, "optB88-vdW": 2.4, "RPBE": 2.82, "range": "0.56 eV, 23% of their mean size (0.14 eV without RPBE)", "signs": "agree"}, "rates": {"about": "By transition-state theory, at kT/h over the highest in free energy of the top and the two sides, with no tunnelling, diffusion or count of equivalent paths. Where two fragments meet, a constant is per site, and is to be multiplied by both coverages. The adsorbate's atoms vibrate harmonically on a rigid slab, with imaginary modes and those under 50 cm⁻¹ raised to that, which understates the entropy of what is loosely bound. They leave out the layer's own vibrations and the entropy of its arrangements. The products apart have no energy here, so no rise to them is counted.", "°C": [200, 300, 400], "forward": {"rev-vdW-DF2_zero_point_change_to_the_top_eV": -0.18, "rev-vdW-DF2_prefactor_over_the_top_at_300_°C_per_s": "2.5e+11", "log10_rate_constant_per_s": {"rev-vdW-DF2": [-8.7, -5.2, -2.7], "r²SCAN+rVV10": [-8.2, -4.7, -2.3], "optB88-vdW": [-10.0, -6.2, -3.6], "RPBE": [-16.7, -11.8, -8.3], "range": [8.5, 7.1, 6.0], "range_without_RPBE": [1.8, 1.5, 1.3]}}}, "in_rev-vdW-DF2": {"apart": {"Ir(acac)(CO)2*": "Ir to 3 Ir; C to 1 Ir (×2)", "O*": "O to 3 Ir"}, "along_the_path": {"before": {"eV_against_the_top_on_the_structures_mesh": -1.26, "parting_C8–H9_Å": 1.1, "forming_H9–O20_Å": 2.57, "bonded": "Ir to 3 Ir; C to 1 Ir (×3); O to 3 Ir"}, "top": {"eV_against_the_top_on_the_structures_mesh": 0.0, "parting_C8–H9_Å": 1.53, "forming_H9–O20_Å": 1.15, "bonded": "Ir to 3 Ir; C to 1 Ir (×3); O to 2 Ir"}, "after": {"eV_against_the_top_on_the_structures_mesh": -0.16, "parting_C8–H9_Å": 2.17, "forming_H9–O20_Å": 0.99, "bonded": "Ir to 3 Ir; C to 1 Ir (×4); O to 2 Ir"}}, "at_the_top": {"bonds_to_the_slab_Å": {"Ir1–Ir(s)": [2.54, 2.72, 2.78], "C8–Ir(s)": [2.14], "C16–Ir(s)": [1.97], "C18–Ir(s)": [2.0], "O20–Ir(s)": [2.08, 2.09]}, "own_bonds_Å": {"C2–C6": 1.5, "Ir1–O7": 2.07, "C6–O7": 1.3, "C6–C8": 1.49, "C8–C10": 1.46, "C10–C11": 1.49, "Ir1–O15": 2.08, "C10–O15": 1.28, "Ir1–C16": 2.08, "C16–O17": 1.18, "Ir1–C18": 2.03, "C18–O19": 1.18, "H9–O20": 1.15}, "bader_charge_e": -0.58, "bader_charges_e": {"Ir1": 0.75, "C2": 0.01, "C6": 0.68, "O7": -1.03, "C8": -0.29, "C10": 0.76, "C11": 0.03, "O15": -1.04, "C16": 0.84, "O17": -1.04, "C18": 0.83, "O19": -1.04, "O20": -0.85}, "work_function_eV": {"the_layer_alone": 6.26, "with_it": 5.64}, "wavenumbers_cm-1": "985i 60 74 76 97 104 138 141 162 163 177 190 221 226 233 239 250 266 331 338 383 400 414 423 431 467 481 490 500 502 546 588 658 692 864 913 962 968 991 998 1148 1207 1243 1284 1323 1335 1342 1368 1405 1409 1418 1421 1826 1843 2919 2934 3006 3009 3068 3073", "to_the_nearest_spectators_Å": ["H5–O(l) 2.21", "H12–O(l) 2.72", "C10–O(l) 2.77"], "structure_Å": "Ir1 0.00 0.00 2.09; C2 -4.14 0.63 3.10; H3 -4.48 -0.41 2.99; H4 -4.03 0.83 4.18; H5 -4.89 1.33 2.71; C6 -2.78 0.83 2.49; O7 -1.95 -0.13 2.77; C8 -2.36 2.18 2.05; H9 -3.50 3.20 2.01; C10 -1.19 2.59 2.82; C11 -1.21 3.90 3.54; H12 -1.72 4.67 2.95; H13 -0.20 4.22 3.81; H14 -1.80 3.76 4.46; O15 -0.18 1.84 3.04; C16 0.25 -2.06 2.13; O17 0.29 -2.74 3.09; C18 2.01 0.28 2.07; O19 2.78 0.34 2.96; O20 -4.37 3.86 1.65; Ir(s) 0.35 -1.98 0.16; Ir(s) -0.95 0.37 -0.23; Ir(s) 1.79 0.40 0.09; Ir(s) -2.29 2.65 -0.04; Ir(s) -3.67 4.96 0.02; Ir(s) -4.98 2.78 -0.02; O(l) -6.38 1.99 1.22; O(l) -0.93 6.61 1.22; O(l) 0.41 4.21 1.23"}}, "notes": ["Some of the clean face's values are from a cell of another width."], "run_times": ["a search for a fragment's layers with the learned potential PET-MAD (179 atoms): 2,130 s on 16 vCPUs (AMD EPYC).", "anneals by molecular dynamics, and relaxations with a learned potential, and not DFT (162 atoms): 146 s on one shared H100.", "relaxations with a learned potential, and not DFT (162 atoms): 1 s on one shared H100.", "rev-vdW-DF2 relaxation of a slab in our DFT code, 4 runs (162 atoms): 179 to 242 s each on 16 vCPUs (AMD EPYC).", "a run of our DFT code that needed more memory, 3 runs (162 to 182 atoms): 199 to 470 s each on 16 vCPUs (AMD EPYC, Intel Xeon).", "rev-vdW-DF2 single point on a slab in our DFT code, with a search for lower electronic states, 3 runs (162 to 182 atoms): 805 to 2,571 s each on 32 vCPUs (AMD EPYC, Intel Xeon).", "a search for a fragment's poses with the learned potential PET-MAD (169 atoms): 3,458 s on 16 vCPUs (AMD EPYC).", "a search for a step's saddles with the learned potential PET-MAD, 3 runs (170 to 182 atoms): 1,609 to 3,520 s each on 16 vCPUs (AMD EPYC, Intel Xeon).", "a search for a fragment's poses among spectators with the learned potential PET-MAD (181 atoms): 2,029 s on 16 vCPUs (Intel Xeon).", "rev-vdW-DF2 search for a saddle and its ends in our DFT code, with the learned potential PET-MAD choosing the steps, 2 runs (182 atoms): 3,689 to 4,546 s each on 16 vCPUs (AMD EPYC).", "r²SCAN+rVV10 single point on a slab in our DFT code, with a search for lower electronic states, 2 runs (162 to 182 atoms): 582 to 1,114 s each on 16 vCPUs (AMD EPYC, Intel Xeon).", "optB88-vdW single point on a slab in our DFT code, with a search for lower electronic states, 2 runs (162 to 182 atoms): 315 to 887 s each on 16 vCPUs (AMD EPYC, Intel Xeon).", "RPBE single point on a slab in our DFT code, with a search for lower electronic states, 2 runs (162 to 182 atoms): 204 to 244 s each on 16 vCPUs (AMD EPYC, Intel Xeon).", "rev-vdW-DF2 single point on a slab in our DFT code, with a search for lower electronic states (162 atoms): 308 s on 16 vCPUs (Intel Xeon).", "rev-vdW-DF2 force constants of an adsorbate by finite differences in our DFT code, 4 runs (182 atoms): 1,700 to 3,461 s each on 16 vCPUs (AMD EPYC, Intel Xeon)."]}